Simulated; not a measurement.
{"material": "amorphous Si₀.₈Ta₀.₂O₁.₈N₀.₂ on GaN", "family": "amorphous insulators on GaN and silicon carbide", "design": {"channel": "GaN", "host": "Si", "guest": "Ta", "share": 0.2, "nitrogen": 0.1}, "what": "one cell of amorphous Si₀.₈Ta₀.₂O₁.₈N₀.₂", "formula": "Ta8N8O72Si32", "method": "Quenched from the melt with the learned potential PET-MAD, which also gave the vibrations, and relaxed with its cell in r²SCAN (our DFT code). The gap with vibrations is from one snapshot, so its difference from the gap at rest is noisy. A gap is at Γ. It passes over one filled level for every 20 anions, and up to as many empty ones that are spread over fewer than ten atoms. The optical permittivity is from r²SCAN in VASP.", "check_against_measurements": {"summary": "Barriers for holes were compared with 18 photoemission values from three groups, mostly of simple oxides on GaN. A change of insulator within one group's values was 0.63 eV off, against 1.03 eV for predicting no change, but among the metal oxides alone it was hardly better than predicting no change. Barriers for electrons failed the same check (1.6 eV off, no better than no change), and oxynitrides, the interface's own dipole and the other properties are unchecked.", "properties": {"barrier for holes": {"bar": "missed, with an error in a change of 0.63 eV, where 0.5 was allowed and predicting no change gives 1.03", "least_change_taken_as_resolved": "0.65 eV"}}, "failed": {"barrier for electrons": "an error in a change of 1.63 eV, against a bar of 0.50 and 1.60 for predicting no change"}}, "known_limit": "Against 12 measured cases on GaN and SiC, ten of this method's conduction edges were within about 0.8 eV, as often high as low. MgO's was about 3 eV too low, and that of an oxide of Al and Ti 1.5 eV too high. So a change in the barrier for electrons between insulators was no better than predicting none.", "caveats": ["By our own rule, a cell is partly crystallised if its cations' strongest Bragg peak is over half a perfect crystal's. Glassy ones have 0.15 to 0.4 of it, and some lie between.", "The hybrid's gaps of these glasses can miss those of real films by about 2 eV either way. Silica's is 9.9 eV against a measured 8.9 (Afanas'ev and Stesmans, 2000), and MgO's barriers on GaN are 2.3 eV for holes and 0.1 for electrons, against a measured 1.2 and 2.8 (Supardan and colleagues, 2019)."], "quench_ps": 13.8, "partly_crystallised": false, "density_g_cm3": 3.273, "optical_permittivity_zz": 2.51, "gap_ev": {"r2scan": 4.324, "hse06": 5.4, "dielectric_dependent_pbe0": 7.521, "dielectric_dependent_pbe0_with_vibrations": 7.111}, "cations": {"Si": {"anions_around": 4.0, "median_bond_angstrom": 1.628}, "Ta": {"anions_around": 4.875, "median_bond_angstrom": 1.928}}, "largest_force_left_ev_angstrom": 0.046, "structure_from_learned_potential": {"lattice_angstrom": [[12.243, 0.0, 0.0], [0.0, 12.243, 0.0], [0.0, 0.0, 12.243]], "sites_fractional": [["N", 0.9201, 0.5124, 0.7092], ["O", 0.509, 0.855, 0.2979], ["N", 0.8161, 0.2554, 0.0003], ["O", 0.3593, 0.264, 0.055], ["O", 0.8998, 0.5124, 0.2981], ["O", 0.2399, 0.4178, 0.1915], ["O", 0.1933, 0.1031, 0.3881], ["Ta", 0.7693, 0.47, 0.234], ["O", 0.8312, 0.4878, 0.9215], ["O", 0.1682, 0.7755, 0.2204], ["O", 0.6735, 0.993, 0.3336], ["N", 0.8195, 0.3311, 0.1854], ["O", 0.5382, 0.9442, 0.4911], ["O", 0.4667, 0.0588, 0.6573], ["Si", 0.4388, 0.0194, 0.5356], ["O", 0.5, 0.753, 0.8524], ["Si", 0.4766, 0.2121, 0.3709], ["Si", 0.2984, 0.3823, 0.3099], ["O", 0.2242, 0.4441, 0.9493], ["O", 0.2088, 0.2375, 0.5647], ["O", 0.3493, 0.4846, 0.3819], ["Ta", 0.1469, 0.4575, 0.078], ["Ta", 0.2813, 0.2131, 0.9129], ["Si", 0.9801, 0.1137, 0.5476], ["Si", 0.7303, 0.2481, 0.1089], ["O", 0.1095, 0.6366, 0.6809], ["Si", 0.1249, 0.2445, 0.6692], ["O", 0.8787, 0.8517, 0.3953], ["O", 0.7311, 0.1301, 0.1693], ["Si", 0.296, 0.6062, 0.4045], ["Si", 0.2978, 0.0249, 0.4042], ["Si", 0.8288, 0.816, 0.716], ["O", 0.0516, 0.1322, 0.6578], ["O", 0.8742, 0.0501, 0.3109], ["O", 0.676, 0.0401, 0.6691], ["O", 0.3733, 0.5944, 0.9211], ["Si", 0.8667, 0.2141, 0.8782], ["O", 0.9654, 0.7788, 0.1469], ["O", 0.8538, 0.1209, 0.5924], ["N", 0.4068, 0.1133, 0.4359], ["Ta", 0.7108, 0.3149, 0.46], ["O", 0.0234, 0.2072, 0.4599], ["Si", 0.8025, 0.0566, 0.6989], ["N", 0.0893, 0.5959, 0.1246], ["O", 0.9281, 0.7349, 0.7449], ["Si", 0.7512, 0.0894, 0.2937], ["O", 0.5617, 0.2699, 0.4649], ["O", 0.2703, 0.6234, 0.5346], ["O", 0.8402, 0.6873, 0.982], ["Si", 0.8328, 0.445, 0.7972], ["Si", 0.3354, 0.8607, 0.0516], ["O", 0.4435, 0.9292, 0.0193], ["Si", 0.0443, 0.1309, 0.0249], ["Si", 0.9375, 0.5876, 0.4013], ["O", 0.1863, 0.2474, 0.7844], ["O", 0.8312, 0.3678, 0.5495], ["O", 0.7081, 0.4551, 0.7482], ["O", 0.5595, 0.0164, 0.8535], ["Si", 0.4672, 0.0376, 0.9485], ["O", 0.2692, 0.4957, 0.7102], ["O", 0.1919, 0.5896, 0.3259], ["Si", 0.9185, 0.3014, 0.0907], ["Si", 0.3824, 0.8192, 0.2827], ["O", 0.0784, 0.8072, 0.9822], ["O", 0.5534, 0.8684, 0.692], ["N", 0.3542, 0.0875, 0.8905], ["O", 0.752, 0.1996, 0.3767], ["Si", 0.9516, 0.9578, 0.3657], ["Si", 0.6156, 0.5433, 0.7847], ["O", 0.3141, 0.7, 0.7412], ["O", 0.6739, 0.7931, 0.4138], ["O", 0.0309, 0.6081, 0.8834], ["O", 0.9869, 0.5072, 0.495], ["O", 0.3722, 0.7863, 0.1555], ["Ta", 0.3525, 0.4667, 0.8356], ["O", 0.1666, 0.1739, 0.0127], ["O", 0.7229, 0.7989, 0.796], ["Si", 0.9476, 0.4304, 0.597], ["O", 0.306, 0.7913, 0.9423], ["Ta", 0.085, 0.8864, 0.1345], ["O", 0.8666, 0.9432, 0.7226], ["O", 0.5187, 0.1179, 0.044], ["Ta", 0.9938, 0.6918, 0.0189], ["O", 0.9915, 0.1993, 0.1275], ["O", 0.7917, 0.7979, 0.5908], ["O", 0.6498, 0.5899, 0.9054], ["O", 0.0425, 0.3473, 0.6374], ["O", 0.0146, 0.6753, 0.3433], ["Si", 0.5971, 0.7667, 0.7627], ["O", 0.5459, 0.1588, 0.27], ["O", 0.6851, 0.4292, 0.3658], ["Si", 0.9993, 0.6225, 0.7556], ["O", 0.3618, 0.7138, 0.3628], ["Si", 0.7579, 0.5823, 0.9843], ["O", 0.195, 0.322, 0.37], ["O", 0.6121, 0.3097, 0.1061], ["N", 0.7302, 0.5497, 0.1148], ["O", 0.3182, 0.9605, 0.5218], ["O", 0.3847, 0.3222, 0.8557], ["O", 0.8729, 0.3192, 0.7975], ["O", 0.9857, 0.1671, 0.9101], ["Si", 0.2398, 0.6194, 0.6636], ["Si", 0.1115, 0.6634, 0.2516], ["Si", 0.3736, 0.714, 0.8618], ["Si", 0.157, 0.2196, 0.4432], ["O", 0.0076, 0.3927, 0.0557], ["Si", 0.5977, 0.8967, 0.3836], ["O", 0.9958, 0.999, 0.4849], ["N", 0.4036, 0.2959, 0.285], ["O", 0.7998, 0.1246, 0.8112], ["O", 0.312, 0.9311, 0.312], ["O", 0.0468, 0.9425, 0.2778], ["O", 0.0226, 0.007, 0.0555], ["Ta", 0.4797, 0.2326, 0.1401], ["Si", 0.795, 0.7753, 0.4618], ["O", 0.6093, 0.6484, 0.7027], ["O", 0.2298, 0.9308, 0.0873], ["Si", 0.5638, 0.9968, 0.7233], ["O", 0.8294, 0.6481, 0.4463], ["O", 0.4969, 0.4873, 0.7804]]}, "structure_after_r2scan": {"lattice_angstrom": [[12.298, -0.014, -0.149], [-0.014, 12.606, 0.062], [-0.149, 0.062, 11.816]], "sites_fractional": [["N", 0.9184, 0.506, 0.7073], ["O", 0.5076, 0.8552, 0.2984], ["N", 0.8247, 0.2554, 0.0022], ["O", 0.3668, 0.2706, 0.0592], ["O", 0.8855, 0.5295, 0.2921], ["O", 0.2392, 0.4241, 0.1861], ["O", 0.1987, 0.1018, 0.3842], ["Ta", 0.7645, 0.4612, 0.2335], ["O", 0.8202, 0.481, 0.9166], ["O", 0.1581, 0.7832, 0.2155], ["O", 0.6701, 0.9944, 0.3284], ["N", 0.8308, 0.3292, 0.1931], ["O", 0.5439, 0.9449, 0.4942], ["O", 0.4814, 0.0621, 0.6622], ["Si", 0.4468, 0.0193, 0.5393], ["O", 0.4983, 0.7461, 0.854], ["Si", 0.4759, 0.2157, 0.3822], ["Si", 0.2977, 0.3817, 0.308], ["O", 0.2206, 0.4537, 0.9425], ["O", 0.2111, 0.2384, 0.5617], ["O", 0.3422, 0.4846, 0.3826], ["Ta", 0.1432, 0.4703, 0.0722], ["Ta", 0.2894, 0.2215, 0.9158], ["Si", 0.9893, 0.1065, 0.5486], ["Si", 0.74, 0.2495, 0.112], ["O", 0.1009, 0.6339, 0.6794], ["Si", 0.1281, 0.2477, 0.6674], ["O", 0.8865, 0.8527, 0.3973], ["O", 0.736, 0.134, 0.1724], ["Si", 0.2957, 0.6063, 0.3999], ["Si", 0.3011, 0.024, 0.4062], ["Si", 0.8282, 0.8115, 0.7261], ["O", 0.0599, 0.1353, 0.6622], ["O", 0.872, 0.0507, 0.3255], ["O", 0.6879, 0.0277, 0.6801], ["O", 0.38, 0.5894, 0.9274], ["Si", 0.8713, 0.2192, 0.8752], ["O", 0.9568, 0.7827, 0.1418], ["O", 0.8647, 0.1015, 0.5956], ["N", 0.4106, 0.11, 0.4359], ["Ta", 0.7063, 0.3097, 0.4669], ["O", 0.0268, 0.198, 0.4547], ["Si", 0.8151, 0.0434, 0.7085], ["N", 0.0802, 0.6041, 0.1197], ["O", 0.92, 0.7228, 0.7526], ["Si", 0.7506, 0.0897, 0.3007], ["O", 0.5595, 0.2677, 0.4846], ["O", 0.2608, 0.6241, 0.5302], ["O", 0.8282, 0.674, 0.9834], ["Si", 0.822, 0.4428, 0.7874], ["Si", 0.3283, 0.8605, 0.0465], ["O", 0.4315, 0.9327, 0.0145], ["Si", 0.0534, 0.1376, 0.0223], ["Si", 0.9348, 0.5933, 0.4008], ["O", 0.1917, 0.2577, 0.7857], ["O", 0.8326, 0.3642, 0.5484], ["O", 0.7002, 0.4631, 0.7287], ["O", 0.5668, 0.0182, 0.8675], ["Si", 0.4672, 0.0417, 0.954], ["O", 0.2562, 0.4913, 0.7036], ["O", 0.1957, 0.5973, 0.3121], ["Si", 0.9283, 0.2995, 0.0965], ["Si", 0.3813, 0.8195, 0.2866], ["O", 0.0617, 0.8095, 0.969], ["O", 0.551, 0.8724, 0.702], ["N", 0.3655, 0.1044, 0.8861], ["O", 0.7479, 0.1945, 0.3882], ["Si", 0.9555, 0.958, 0.3669], ["Si", 0.6077, 0.5478, 0.7674], ["O", 0.3095, 0.6864, 0.7424], ["O", 0.6799, 0.7998, 0.41], ["O", 0.0276, 0.5979, 0.8893], ["O", 0.9838, 0.5042, 0.4887], ["O", 0.3653, 0.7889, 0.1554], ["Ta", 0.3508, 0.4718, 0.8303], ["O", 0.1786, 0.1683, 0.0142], ["O", 0.7206, 0.7941, 0.8032], ["Si", 0.948, 0.4269, 0.5935], ["O", 0.3039, 0.7837, 0.9394], ["Ta", 0.0757, 0.8897, 0.1205], ["O", 0.8737, 0.9319, 0.7429], ["O", 0.5153, 0.1136, 0.0608], ["Ta", 0.9811, 0.6946, 0.0141], ["O", 0.0046, 0.2008, 0.1314], ["O", 0.7918, 0.8071, 0.5948], ["O", 0.6416, 0.5845, 0.8954], ["O", 0.0431, 0.3452, 0.6333], ["O", 0.0176, 0.6753, 0.346], ["Si", 0.5948, 0.7663, 0.7644], ["O", 0.5541, 0.171, 0.2831], ["O", 0.6756, 0.4138, 0.3615], ["Si", 0.9938, 0.6142, 0.7569], ["O", 0.3648, 0.7122, 0.3649], ["Si", 0.7474, 0.5714, 0.9801], ["O", 0.1939, 0.3162, 0.3603], ["O", 0.621, 0.3074, 0.1058], ["N", 0.714, 0.5339, 0.1109], ["O", 0.3256, 0.9633, 0.5295], ["O", 0.3883, 0.335, 0.8577], ["O", 0.853, 0.3175, 0.7866], ["O", 0.997, 0.1911, 0.9073], ["Si", 0.2297, 0.6134, 0.6613], ["Si", 0.1078, 0.671, 0.2468], ["Si", 0.3741, 0.7054, 0.865], ["Si", 0.1588, 0.215, 0.4363], ["O", 0.0119, 0.3931, 0.0609], ["Si", 0.5999, 0.8988, 0.3829], ["O", 0.0117, 0.9947, 0.4876], ["N", 0.406, 0.2995, 0.2911], ["O", 0.817, 0.1177, 0.8178], ["O", 0.3118, 0.9281, 0.3159], ["O", 0.0397, 0.9473, 0.2673], ["O", 0.0227, 0.0156, 0.0413], ["Ta", 0.4887, 0.2356, 0.1458], ["Si", 0.8001, 0.7808, 0.4631], ["O", 0.6048, 0.6572, 0.6914], ["O", 0.2212, 0.9275, 0.0744], ["Si", 0.573, 0.9956, 0.7337], ["O", 0.8357, 0.6569, 0.4554], ["O", 0.488, 0.4969, 0.7586]]}, "run_times": ["r²SCAN and HSE06 on the channel's crystal in our DFT code (4 atoms): 11 s on 16 vCPUs (Intel Xeon).", "melt, quench and vibrations of the glass with PET-MAD, 6 runs (120 atoms): 2,368 to 2,620 s each on 4 vCPUs (AMD EPYC).", "r²SCAN relaxation of the glass in our DFT code, 6 runs (120 atoms): 159 to 442 s each on 16 vCPUs (AMD EPYC, Intel Xeon).", "levels of the glass in our DFT code, once with HSE06 and twice with dielectric-dependent PBE0, 6 runs (120 atoms): 275 to 693 s each on 16 vCPUs (AMD EPYC, Intel Xeon).", "melt and quench of the insulator on the channel with PET-MAD, 10 runs (296 atoms): 1,007 to 1,860 s each on 16 vCPUs (AMD EPYC, Intel Xeon).", "r²SCAN relaxation of the stack in our DFT code, 10 runs (386 atoms): 314 to 884 s each on 16 vCPUs (AMD EPYC, Intel Xeon)."]}